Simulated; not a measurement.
{"material": "amorphous SiO₂/largely crystalline HfO₂ with an oxide layer of 50% In and 50% Nb", "family": "dipole layers between amorphous silica and largely crystalline hafnia", "design": {"dopant": "Nb", "codopant": "In", "share": 50}, "added_cations_1e14_per_cm2": {"In": 3.63, "Nb": 3.63}, "method": "Learned potentials made this structure. NEP89 quenched the two films, and PET-MAD relaxed them, and then, with every mass set to 25 u, melted the middle of the stack at 5000 K, held it at 3200 K for 4.5 ps, cooled it to 1400 K in 9 ps and then to 100 K, and relaxed it. r²SCAN at 500 eV (PAW, Γ point, dipole correction) then relaxed it for up to 12 steps, towards 0.12 eV/Å. Atoms tagged 0 stayed where the potentials put them, and those tagged 2 moved as one body. The undoped stacks' and crystalline oxides' values were calculated beforehand in the DFT code, with the same PAW files. A threshold shift is the vacuum step of a blank, which is the same stack with a layer of HfO₂, less this stack's.", "check_against_measurements": "This method missed its check: for six elements, differences between mean shifts were 0.32 V off, where 0.25 was allowed and predicting no change gives 0.44. That supports a large change's direction, and not its size. The other quantities are unchecked. No measured shift was compared for In. No measured shift was compared for Nb.", "limits": "There is no silicon channel, gate metal or fixed charge, and the layer was put at the interface by hand. The potentials have no explicit long-range electrostatics. PET-MAD's energies favour large dipoles more than r²SCAN's do, so it probably exaggerates differences between layers. The slab's free faces can set its gap. The melt's height is fixed by an assumed volume for each oxide, which the added thickness mostly repeats.", "note": "This is one small glass. Its step scatters from glass to glass by 0.6 to 1.2 V, depending on the layer, so only the mean of many is a prediction. A state's shares are as the DFT code divides it among the atoms, and another division would give other shares.", "zero_of_the_shifts": "The blank only adds HfO₂ to HfO₂, which should shift nothing, yet its vacuum step lies 0.26 ± 0.05 V from that of the stack with no layer, for an unknown cause. So the zero of these shifts is unsure by about that much, and those from the blank were mostly more negative than the measured ones. This layer's mean shift is negative from the blank and positive from the stack with no layer, so the calculation doesn't show which way it moves a threshold.", "threshold_shift_of_all_cells_V": {"mean": -0.036, "standard_error": 0.068, "cells": 126, "mean_from_the_stack_with_no_layer": 0.229}, "r2SCAN": {"vacuum_step_hafnia_less_silica_eV": -1.98, "slab_gap_eV": 2.438, "highest_filled_state_shares": {"Si": 0.01, "O": 0.94, "Hf": 0.04, "Nb": 0.0, "In": 0.0}, "lowest_empty_state_shares": {"Si": 0.0, "O": 0.31, "Hf": 0.04, "Nb": 0.62, "In": 0.04}, "threshold_shift_V": -0.112, "largest_force_left_eV_per_angstrom": 0.091, "dopants": {"In": {"effective_coordination_number": 4.87, "oxygen_bond_angstrom": 2.122, "share_of_its_oxygens_on_Si": 0.19, "share_of_its_oxygens_on_Hf": 0.62}, "Nb": {"effective_coordination_number": 5.34, "oxygen_bond_angstrom": 1.968, "share_of_its_oxygens_on_Si": 0.28, "share_of_its_oxygens_on_Hf": 0.44}}, "Si_O_Si_bridges": 43, "oxygens_on_one_Si": 10, "O_O_bonds": 0}, "structure_from_the_learned_potentials": {"cell_angstrom": [10.5, 10.5, 30.0], "elements": "Si O Si Si Si O O O O Si O O Si O O O O O Si O O Si O O Si Si O Si O Si O O O O Si O O Si O Si O O O Si Si O Si Si Si O Si O O O Si O O O O O O O O Si O O O O O Si O O O Hf Hf Hf Hf Hf Hf O Hf O Hf O O O O O Hf Hf O O O O Hf O O O Hf O O O O O Hf O O O O Hf Hf Hf Hf O O O O O O O O Hf O Hf O O O Hf O O O O Hf O O O O Hf O Hf O O Hf O O Nb O O O Nb In In O O O O O O In Nb O In O O O O Nb O", "tags": "111101100011101111100011001001100010010001111001001111000110010000110111121221211111212122211222211112121211212212112211112112211122112222221222111111111111111111111111", "positions_angstrom": [[6.686, 0.696, 14.946], [9.45, 1.623, 12.591], [6.261, 0.768, 12.02], [2.686, 7.927, 9.604], [8.864, 7.868, 6.649], [1.065, 3.554, 13.146], [2.093, 7.753, 11.084], [5.533, 2.681, 6.986], [7.373, 4.471, 6.346], [2.384, 2.802, 9.202], [10.34, 1.925, 15.042], [9.064, 3.6, 10.67], [7.423, 8.555, 11.632], [10.433, 10.126, 8.877], [5.778, 0.829, 13.554], [8.81, 1.14, 10.09], [7.393, 10.127, 11.888], [3.187, 1.594, 9.916], [7.932, 7.417, 9.673], [9.747, 3.645, 5.697], [7.304, 3.575, 8.79], [9.928, 2.061, 6.077], [7.049, 7.803, 12.979], [8.253, 0.265, 14.59], [4.35, 5.27, 9.106], [6.373, 3.944, 7.496], [3.382, 9.392, 9.592], [0.784, 9.171, 7.865], [3.167, 4.187, 8.987], [2.616, 7.652, 12.604], [3.152, 4.211, 11.856], [6.188, 0.344, 5.967], [8.029, 0.079, 7.813], [1.421, 7.861, 8.55], [1.557, 4.016, 11.644], [2.064, 2.247, 7.738], [4.922, 0.519, 8.32], [4.417, 5.204, 12.003], [10.311, 8.581, 6.728], [8.949, 4.845, 6.479], [3.718, 6.763, 9.185], [1.572, 6.89, 13.557], [5.387, 4.244, 17.297], [8.549, 4.436, 9.376], [4.141, 0.308, 9.713], [1.906, 10.106, 7.182], [2.13, 1.106, 6.605], [8.617, 2.16, 11.307], [5.07, 1.144, 6.82], [5.334, 5.141, 7.837], [1.989, 10.182, 14.241], [2.756, 9.172, 13.2], [5.125, 5.143, 10.534], [6.538, 8.035, 10.302], [7.746, 10.481, 6.207], [3.649, 1.097, 6.021], [9.071, 6.394, 5.974], [10.016, 6.707, 15.047], [8.006, 5.835, 9.935], [9.815, 1.931, 7.706], [0.899, 1.515, 5.606], [5.517, 4.625, 13.056], [9.45, 4.824, 8.036], [9.256, 0.728, 8.645], [8.181, 7.773, 8.134], [7.981, 8.925, 5.767], [3.978, 6.709, 12.502], [7.028, 2.167, 11.668], [8.751, 1.072, 5.49], [9.672, 0.836, 14.02], [5.088, 0.358, 11.011], [1.246, 3.13, 10.317], [5.287, 6.153, 20.915], [7.043, 9.12, 24.081], [8.862, 2.166, 19.27], [8.793, 6.536, 22.982], [5.291, 1.284, 22.98], [1.725, 2.162, 19.057], [5.291, 6.534, 22.983], [6.625, 5.373, 15.356], [5.511, 2.46, 18.651], [1.734, 2.519, 16.936], [7.369, 5.069, 17.152], [8.754, 6.257, 20.807], [1.79, 10.415, 24.451], [9.189, 4.355, 16.736], [0.046, 5.128, 22.503], [1.986, 8.798, 20.291], [0.042, 9.123, 24.082], [1.791, 6.534, 22.987], [0.039, 10.377, 22.498], [10.46, 0.836, 18.883], [1.791, 0.924, 20.838], [3.54, 10.372, 22.496], [0.042, 3.871, 24.084], [7.043, 2.397, 22.692], [1.79, 2.721, 24.507], [7.142, 1.061, 18.829], [7.054, 4.82, 20.465], [2.975, 0.581, 18.618], [5.377, 3.689, 20.416], [8.793, 7.972, 24.509], [1.814, 3.677, 20.657], [5.291, 10.413, 24.452], [7.009, 10.154, 20.328], [0.043, 7.653, 22.692], [5.281, 9.042, 20.728], [5.839, 10.142, 15.851], [8.79, 10.414, 24.456], [3.614, 10.151, 20.301], [8.793, 1.285, 22.981], [3.542, 9.12, 24.08], [8.714, 7.529, 19.172], [1.792, 7.974, 24.51], [5.183, 1.057, 20.542], [0.021, 6.026, 18.886], [7.044, 10.37, 22.496], [3.541, 7.647, 22.694], [7.083, 8.687, 18.874], [7.37, 3.56, 18.661], [3.54, 6.139, 18.926], [4.084, 10.258, 16.89], [0.041, 2.405, 22.689], [0.159, 9.997, 20.336], [1.711, 6.246, 20.743], [7.043, 7.647, 22.693], [8.789, 5.163, 24.453], [3.625, 4.724, 20.443], [8.773, 1.009, 20.886], [6.928, 6.115, 18.889], [5.292, 2.721, 24.506], [3.538, 5.12, 22.5], [0.038, 4.692, 20.45], [4.695, 1.619, 17.114], [7.039, 5.121, 22.498], [3.541, 2.398, 22.692], [5.29, 5.162, 24.456], [3.54, 3.869, 24.083], [8.793, 2.722, 24.509], [1.789, 1.286, 22.978], [3.438, 3.382, 18.818], [5.292, 7.972, 24.507], [7.042, 3.869, 24.081], [1.792, 5.164, 24.463], [1.758, 6.339, 17.203], [10.329, 5.844, 16.614], [0.812, 4.621, 15.301], [8.665, 6.776, 17.225], [0.723, 5.393, 11.623], [0.256, 5.469, 13.541], [7.165, 5.899, 13.471], [5.314, 7.518, 19.27], [2.542, 9.822, 15.729], [0.013, 3.342, 18.919], [8.997, 5.119, 13.192], [6.801, 2.239, 15.467], [3.361, 3.924, 15.242], [8.838, 8.129, 10.857], [3.313, 4.776, 17.147], [1.66, 7.234, 19.085], [8.874, 9.046, 20.565], [5.377, 3.595, 15.026], [0.123, 8.448, 18.776], [2.393, 1.294, 14.147], [0.355, 10.181, 13.946], [3.983, 8.819, 18.357], [1.559, 2.729, 15.124], [8.775, 3.664, 20.741]]}, "structure_after_r2SCAN": {"cell_angstrom": [10.5, 10.5, 30.0], "elements": "Si O Si Si Si O O O O Si O O Si O O O O O Si O O Si O O Si Si O Si O Si O O O O Si O O Si O Si O O O Si Si O Si Si Si O Si O O O Si O O O O O O O O Si O O O O O Si O O O Hf Hf Hf Hf Hf Hf O Hf O Hf O O O O O Hf Hf O O O O Hf O O O Hf O O O O O Hf O O O O Hf Hf Hf Hf O O O O O O O O Hf O Hf O O O Hf O O O O Hf O O O O Hf O Hf O O Hf O O Nb O O O Nb In In O O O O O O In Nb O In O O O O Nb O", "tags": "111101100011101111100011001001100010010001111001001111000110010000110111121221211111212122211222211112121211212212112211112112211122112222221222111111111111111111111111", "positions_angstrom": [[6.531, 0.768, 14.929], [9.355, 1.651, 12.603], [6.23, 0.775, 11.992], [2.678, 7.922, 9.598], [8.864, 7.868, 6.649], [0.946, 3.603, 13.111], [2.053, 7.743, 11.066], [5.533, 2.681, 6.986], [7.373, 4.471, 6.346], [2.384, 2.802, 9.202], [10.188, 1.969, 15.042], [9.052, 3.605, 10.662], [7.423, 8.573, 11.63], [10.433, 10.126, 8.877], [5.693, 0.857, 13.504], [8.807, 1.144, 10.089], [7.379, 10.145, 11.897], [3.17, 1.587, 9.926], [7.933, 7.428, 9.676], [9.747, 3.645, 5.697], [7.304, 3.575, 8.79], [9.928, 2.061, 6.077], [7.048, 7.834, 12.985], [8.105, 0.333, 14.621], [4.35, 5.27, 9.106], [6.373, 3.944, 7.496], [3.361, 9.39, 9.591], [0.784, 9.171, 7.865], [3.167, 4.187, 8.987], [2.519, 7.676, 12.603], [3.03, 4.303, 11.838], [6.188, 0.344, 5.967], [8.029, 0.079, 7.813], [1.421, 7.861, 8.55], [1.449, 4.056, 11.607], [2.064, 2.247, 7.738], [4.922, 0.519, 8.32], [4.319, 5.252, 12.002], [10.311, 8.581, 6.728], [8.949, 4.845, 6.479], [3.718, 6.763, 9.185], [1.47, 6.895, 13.54], [5.126, 4.332, 17.292], [8.544, 4.448, 9.37], [4.123, 0.302, 9.699], [1.906, 10.106, 7.182], [2.13, 1.106, 6.605], [8.569, 2.176, 11.286], [5.07, 1.144, 6.82], [5.334, 5.141, 7.837], [1.825, 10.21, 14.236], [2.599, 9.212, 13.187], [5.08, 5.158, 10.56], [6.542, 8.049, 10.305], [7.746, 10.481, 6.207], [3.649, 1.097, 6.021], [9.071, 6.394, 5.974], [9.793, 6.777, 14.948], [7.99, 5.844, 9.929], [9.815, 1.931, 7.706], [0.899, 1.515, 5.606], [5.381, 4.634, 13.066], [9.45, 4.824, 8.036], [9.256, 0.728, 8.645], [8.181, 7.773, 8.134], [7.981, 8.925, 5.767], [3.909, 6.76, 12.529], [6.974, 2.177, 11.614], [8.751, 1.072, 5.49], [9.524, 0.868, 14.031], [5.078, 0.334, 10.983], [1.217, 3.141, 10.289], [5.009, 6.171, 20.904], [6.759, 9.104, 24.076], [8.586, 2.182, 19.261], [8.509, 6.52, 22.977], [5.006, 1.268, 22.974], [1.46, 2.208, 19.033], [5.007, 6.517, 22.978], [6.419, 5.438, 15.346], [5.252, 2.528, 18.626], [1.528, 2.707, 16.936], [7.139, 5.136, 17.138], [8.48, 6.256, 20.802], [1.506, 10.398, 24.445], [8.944, 4.429, 16.68], [-0.238, 5.111, 22.498], [1.736, 8.806, 20.21], [-0.242, 9.106, 24.077], [1.507, 6.518, 22.981], [-0.246, 10.36, 22.493], [10.198, 0.859, 18.864], [1.518, 0.922, 20.815], [3.256, 10.355, 22.49], [-0.242, 3.854, 24.079], [6.759, 2.381, 22.687], [1.505, 2.704, 24.502], [6.848, 1.102, 18.838], [6.795, 4.835, 20.454], [2.746, 0.669, 18.585], [5.116, 3.72, 20.403], [8.509, 7.955, 24.504], [1.542, 3.701, 20.632], [5.007, 10.396, 24.447], [6.729, 10.172, 20.327], [-0.241, 7.636, 22.686], [5.01, 9.05, 20.754], [5.657, 10.234, 15.834], [8.506, 10.397, 24.451], [3.364, 10.186, 20.262], [8.509, 1.268, 22.976], [3.258, 9.104, 24.075], [8.436, 7.564, 19.176], [1.507, 7.958, 24.505], [4.913, 1.071, 20.552], [-0.268, 6.045, 18.885], [6.76, 10.354, 22.491], [3.257, 7.63, 22.689], [6.823, 8.73, 18.875], [7.122, 3.606, 18.634], [3.233, 6.219, 18.935], [3.904, 10.352, 16.858], [-0.243, 2.388, 22.684], [-0.117, 10.022, 20.31], [1.408, 6.258, 20.762], [6.758, 7.631, 22.688], [8.504, 5.146, 24.448], [3.358, 4.758, 20.434], [8.517, 1.006, 20.869], [6.68, 6.162, 18.893], [5.008, 2.704, 24.501], [3.254, 5.103, 22.495], [-0.249, 4.695, 20.447], [4.453, 1.737, 17.049], [6.755, 5.105, 22.493], [3.257, 2.381, 22.687], [5.006, 5.146, 24.451], [3.256, 3.853, 24.078], [8.509, 2.705, 24.504], [1.505, 1.27, 22.973], [3.191, 3.435, 18.823], [5.008, 7.955, 24.501], [6.758, 3.852, 24.076], [1.507, 5.147, 24.458], [1.469, 6.379, 17.189], [10.063, 5.935, 16.531], [0.574, 4.686, 15.25], [8.419, 6.842, 17.191], [0.58, 5.412, 11.569], [0.094, 5.513, 13.472], [7.022, 5.924, 13.469], [5.048, 7.548, 19.27], [2.371, 9.823, 15.718], [-0.274, 3.367, 18.914], [8.84, 5.118, 13.141], [6.615, 2.314, 15.443], [3.148, 3.986, 15.192], [8.839, 8.14, 10.861], [3.029, 4.784, 17.128], [1.336, 7.218, 19.092], [8.602, 9.052, 20.575], [5.169, 3.656, 15.036], [-0.176, 8.473, 18.772], [2.219, 1.328, 14.179], [0.193, 10.201, 13.965], [3.884, 8.99, 18.359], [1.381, 2.812, 15.086], [8.489, 3.657, 20.748]]}, "run_times": ["melt and quench of 2 cells with the learned potential PET-MAD, 64 runs (168 atoms): 4,223 to 6,777 s each on 4 vCPUs (AMD EPYC).", "r²SCAN relaxation, 127 runs (168 atoms): 143 to 1,041 s each on 16 vCPUs (AMD EPYC, Intel Xeon).", "HSE06 single point, 4 runs (168 atoms): 606 to 761 s each on 16 vCPUs (AMD EPYC, Intel Xeon)."]}